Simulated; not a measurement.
{"material": "amorphous Si₄O₅N₂", "defect": "Co in place of Si", "method": "These results are calculated by density functional theory, in the hybrid HSE06 unless a key names another functional. The film is modelled by 6 periodic cells, with no surface, which were chosen from 32 for a low energy, a wide gap and few dangling bonds. First learned NEP potentials quenched them from the melt at about 4 K/ps and a chosen density, with springs against gas molecules, and the learned PET-MAD-S 1.6 annealed those. r²SCAN then aged each by keeping whichever of over 100 local disturbances lowered it, and r²SCAN+rVV10 relaxed it to zero stress. Plain r²SCAN then relaxed its atoms once more. Each site is a random Si atom of a cell. The film only relaxes about the defect, and isn't melted or annealed with it, so an impurity that was there during growth may be bonded otherwise. Our plane-wave PAW DFT code relaxed each charge at fixed volume and spin, first in r²SCAN (500 eV) from distorted starts and from the neighbouring charges' structures, and then in HSE06 (450 eV) from the best of those, at the k-point (¼, ¼, ¼), with Γ too for the band edges. Spin–orbit coupling and zero-point motion are left out. Charged cells have Kumagai and Oba's correction, and vertical levels that of Gake et al., both in our own code, with the film's dielectric constants from perturbation theory in r²SCAN, at Γ in one to three of its cells.", "known_error": "In our tests, mostly on vacancies, H and main-group guests in oxides and nitrides, a site's thermodynamic level in HSE06 moved by 0.05 eV in VASP at the same structures (root mean square), by 0.2 in a cell four times as large, and by 0.2 with 60% more starts, which moved a mean of six sites by 0.1. Most hardly moved, and a few by 1 eV or more. Those starts moved HSE06's vertical levels by 0.4 eV, and formation energies in both HSE06 and r²SCAN by 0.2, apart from two sites in Si₃N₄. Where we compared them, HSE06's gaps of such cells lay from about 1.5 eV under measured ones (SiO₂ and AlN) to about 1 over (Nb₂O₅), so whether a level near an edge is in a real film's gap isn't settled.", "check_against_measurements": "We found no measured level of an identified defect in an amorphous nitride. In HSE06, eleven vertical levels in amorphous oxides were 0.9 eV from measured absorption, photoemission and detrapping energies (root mean square), which misses our bar of 0.6, though an absorption also has the attraction that these leave out. The error in a change was 1.2 eV, against 2.1 for predicting none. HSE06's thermodynamic levels in two silicate glasses failed against redox potentials in melts: under 80% of pairs were in order, and changes were worse than predicting none. A melt compensates each charge and these cells don't, and the errors follow the defect's charge, by about 1 eV for each unit.", "warnings": ["Some of these results are doubtful; see the notes after them."], "definitions": "A level is the Fermi level at which two relaxed charges are equal in energy, whatever barrier lies between them. A vertical level keeps the atoms of its first charge, and has no attraction between electron and hole. Each method's edges are its own highest filled and lowest empty levels of the same cell with nothing added. They can be tail states, and they and the film's own traps can lie on the miscoordinated atoms that a fast quench leaves. U is the level at which a charge gains an electron less that at which it loses one. It is given only at sites where every carrier is on or beside the defect, and the spin on the Co changes in both steps with no bond between anions made or broken, so its mean needn't be the difference of the mean levels. A carrier counts as spread if under about half of it lies in a sphere of 15 atoms' volume. So small a cell can't hold a shallow, hydrogen-like state. A state with no unpaired electron is spin-restricted. Each method has its own state of each charge, which is the lowest that it found, except that one with a spread carrier has to be 0.7 eV lower to count, and one with a carrier trapped elsewhere 0.5 eV. Charges that weren't tried can be lower, as the film itself can trap further carriers. A bond is any contact within 0.45 Å of the covalent radii's sum that no third atom bridges at over 80°. Formation energies have the Fermi level at the method's own valence edge, and exchange atoms with fcc Co and Si. They leave out what the glass itself gained, where undoing the defect shows a gain. If the Co held all the change, its formal valence would be the charge plus 4.", "charges_tried": ["+1", "0", "−1", "−2"], "charges_left_out_as_too_large_for_the_cell": ["−3"], "sites": 6, "levels": [{"charges": "+1/0", "above_valence_edge_in_hse06_ev": {"mean": 0.1, "standard_deviation": 0.25, "sites": 6}, "below_conduction_edge_in_hse06_ev": {"mean": 5.35, "standard_deviation": 0.39, "sites": 6}, "above_valence_edge_by_site_in_hse06_ev": [0.0, 0.01, 0.35, 0.19, -0.31, 0.36], "above_valence_edge_where_all_carriers_are_on_or_beside_the_defect_in_hse06_ev": {"mean": 0.28, "standard_deviation": 0.12, "sites": 2}, "above_valence_edge_in_r2scan_ev": {"mean": -0.29, "standard_deviation": 0.11, "sites": 6}, "notes_on_hse06": ["At 3 of the 6 sites a carrier lies mainly on the film's atoms beyond the defect's first neighbours at charge +1, in a trap that the film has anyway or that the defect made.", "At 2 of the 6 sites the spin changes on the atoms beside the Co, and hardly on the Co itself.", "At 1 of the 6 sites it lies below the valence edge, so charge +1 is at best metastable.", "At 1 of the 6 sites a carrier lies mainly on the film's atoms beyond the defect's first neighbours at charge +1 and 0, in a trap that the film has anyway or that the defect made."]}, {"charges": "0/−1", "above_valence_edge_in_hse06_ev": {"mean": 1.05, "standard_deviation": 0.45, "sites": 6}, "below_conduction_edge_in_hse06_ev": {"mean": 4.4, "standard_deviation": 0.26, "sites": 6}, "above_valence_edge_by_site_in_hse06_ev": [1.49, 0.67, 0.7, 1.68, 0.65, 1.12], "above_valence_edge_where_all_carriers_are_on_or_beside_the_defect_in_hse06_ev": {"mean": 1.13, "standard_deviation": 0.46, "sites": 5}, "above_valence_edge_in_r2scan_ev": {"mean": 0.79, "standard_deviation": 0.47, "sites": 6}, "notes_on_hse06": ["At 3 of the 6 sites the spin changes on the atoms beside the Co, and hardly on the Co itself.", "At 1 of the 6 sites a carrier lies mainly on the film's atoms beyond the defect's first neighbours at charge 0, in a trap that the film has anyway or that the defect made."]}, {"charges": "−1/−2", "above_valence_edge_in_hse06_ev": {"mean": 3.19, "standard_deviation": 0.46, "sites": 6}, "below_conduction_edge_in_hse06_ev": {"mean": 2.27, "standard_deviation": 0.22, "sites": 6}, "above_valence_edge_by_site_in_hse06_ev": [3.75, 3.17, 2.98, 3.48, 2.41, 3.32], "above_valence_edge_in_r2scan_ev": {"mean": 2.89, "standard_deviation": 0.46, "sites": 6}}], "vertical_levels": [{"from_charge": "+1", "to_charge": "0", "above_valence_edge_in_hse06_ev": {"mean": 1.35, "standard_deviation": 0.29, "sites": 2}, "below_conduction_edge_in_hse06_ev": {"mean": 4.3, "standard_deviation": 0.23, "sites": 2}, "above_valence_edge_by_site_in_hse06_ev": [null, null, null, 1.14, null, 1.56], "notes_on_hse06": ["At 4 of the 6 sites there is no value, as a carrier lay away from the defect, the orbital nearest the gap wasn't the defect's, the changed state wasn't found on it, or a calculation failed. The mean leaves such sites out."]}, {"from_charge": "0", "to_charge": "−1", "above_valence_edge_in_hse06_ev": {"mean": 2.13, "standard_deviation": 0.53, "sites": 5}, "below_conduction_edge_in_hse06_ev": {"mean": 3.4, "standard_deviation": 0.34, "sites": 5}, "above_valence_edge_by_site_in_hse06_ev": [2.43, 1.53, 1.62, 2.75, null, 2.31], "notes_on_hse06": ["At 1 of the 6 sites there is no value, as a carrier lay away from the defect, the orbital nearest the gap wasn't the defect's, the changed state wasn't found on it, or a calculation failed. The mean leaves such sites out."]}, {"from_charge": "−1", "to_charge": "0", "above_valence_edge_in_hse06_ev": {"mean": 0.6, "standard_deviation": 0.3, "sites": 3}, "below_conduction_edge_in_hse06_ev": {"mean": 5.15, "standard_deviation": 0.38, "sites": 3}, "above_valence_edge_by_site_in_hse06_ev": [0.63, null, null, 0.89, null, 0.28], "notes_on_hse06": ["At 3 of the 6 sites there is no value, as a carrier lay away from the defect, the orbital nearest the gap wasn't the defect's, the changed state wasn't found on it, or a calculation failed. The mean leaves such sites out."]}, {"from_charge": "−1", "to_charge": "−2", "above_valence_edge_in_hse06_ev": {"mean": 4.23, "standard_deviation": 0.42, "sites": 6}, "below_conduction_edge_in_hse06_ev": {"mean": 1.22, "standard_deviation": 0.21, "sites": 6}, "above_valence_edge_by_site_in_hse06_ev": [4.68, 4.2, 3.98, 4.66, 3.58, 4.31]}, {"from_charge": "−2", "to_charge": "−1", "above_valence_edge_in_hse06_ev": {"mean": 2.2, "standard_deviation": 0.49, "sites": 6}, "below_conduction_edge_in_hse06_ev": {"mean": 3.26, "standard_deviation": 0.25, "sites": 6}, "above_valence_edge_by_site_in_hse06_ev": [2.82, 2.16, 2.04, 2.45, 1.35, 2.37]}], "u_by_charge_in_hse06_ev": {"−1": {"mean": 2.15, "standard_deviation": 0.5, "sites": 2}}, "states_in_hse06": [{"charge": "+1", "sites_by_where_its_carriers_lie": {"some trapped elsewhere in the film": 4, "on or beside the defect": 2}, "sites_where_it_is_the_lowest_of_the_charges_tried_somewhere_in_the_gap": 5, "sites_by_unpaired_electrons": {"4": 4, "2": 2}, "sites_by_element_with_most_spin": {"Co": 6}, "the_guests_spin_and_bonds_are_of": "the 2 of these sites with no carrier elsewhere", "spin_on_the_added_Co_where_the_state_has_unpaired_electrons": {"mean": 2.84, "standard_deviation": 0.4, "sites": 2}, "bonds_of_the_added_Co": {"N": {"mean_number": 2.5, "mean_length_angstrom": 1.93}, "O": {"mean_number": 1.5, "mean_length_angstrom": 1.78}}, "formation_energy_in_r2scan_ev": {"mean": 6.41, "standard_deviation": 0.81, "sites": 6}}, {"charge": "0", "sites_by_where_its_carriers_lie": {"on or beside the defect": 5, "some trapped elsewhere in the film": 1}, "sites_where_it_is_the_lowest_of_the_charges_tried_somewhere_in_the_gap": 6, "sites_by_unpaired_electrons": {"3": 3, "5": 3}, "sites_by_element_with_most_spin": {"Co": 6}, "the_guests_spin_and_bonds_are_of": "the 5 of these sites with no carrier elsewhere", "spin_on_the_added_Co_where_the_state_has_unpaired_electrons": {"mean": 3.01, "standard_deviation": 0.29, "sites": 5}, "bonds_of_the_added_Co": {"O": {"mean_number": 2.0, "mean_length_angstrom": 1.79}, "N": {"mean_number": 2.0, "mean_length_angstrom": 1.91}}, "formation_energy_in_r2scan_ev": {"mean": 6.12, "standard_deviation": 0.71, "sites": 6}}, {"charge": "−1", "sites_by_where_its_carriers_lie": {"on or beside the defect": 6}, "sites_where_it_is_the_lowest_of_the_charges_tried_somewhere_in_the_gap": 6, "sites_by_unpaired_electrons": {"4": 5, "2": 1}, "sites_by_element_with_most_spin": {"Co": 6}, "spin_on_the_added_Co_where_the_state_has_unpaired_electrons": {"mean": 2.94, "standard_deviation": 0.47, "sites": 6}, "bonds_of_the_added_Co": {"O": {"mean_number": 2.3, "mean_length_angstrom": 1.87}, "N": {"mean_number": 1.8, "mean_length_angstrom": 1.94}}, "formation_energy_in_r2scan_ev": {"mean": 6.9, "standard_deviation": 0.51, "sites": 6}}, {"charge": "−2", "sites_by_where_its_carriers_lie": {"on or beside the defect": 6}, "sites_where_it_is_the_lowest_of_the_charges_tried_somewhere_in_the_gap": 6, "sites_by_unpaired_electrons": {"3": 6}, "sites_by_element_with_most_spin": {"Co": 6}, "spin_on_the_added_Co_where_the_state_has_unpaired_electrons": {"mean": 2.7, "standard_deviation": 0.02, "sites": 6}, "bonds_of_the_added_Co": {"O": {"mean_number": 2.2, "mean_length_angstrom": 1.94}, "N": {"mean_number": 1.8, "mean_length_angstrom": 2.04}}, "formation_energy_in_r2scan_ev": {"mean": 9.79, "standard_deviation": 0.74, "sites": 6}}], "film": {"cells": 6, "atoms_in_a_cell": {"N": 20, "O": 50, "Si": 40}, "atoms_of_all_its_cells_by_number_of_bonds_in_r2scan": {"N": {"2": 3, "3": 117}, "O": {"2": 298, "3": 2}, "Si": {"3": 1, "4": 239}}, "density_in_r2scan_rvv10_g_per_cm3": 2.5, "static_dielectric_constant_in_r2scan": 4.69, "electronic_dielectric_constant_in_r2scan": 2.55, "gap_in_hse06_ev": 5.45, "gap_in_r2scan_ev": 4.48, "cells_found_to_trap_one_hole_stably_with_nothing_added_in_hse06": "6 of 6", "level_of_that_hole_above_valence_edge_in_hse06_ev": {"mean": 0.21, "standard_deviation": 0.18, "sites": 6}, "cells_found_to_trap_one_electron_stably_with_nothing_added_in_hse06": "6 of 6", "level_of_that_electron_above_valence_edge_in_hse06_ev": {"mean": 4.62, "standard_deviation": 0.86, "sites": 6}}, "notes_on_the_results": {"warnings": ["HSE06 often shares a hole between two O in silica, as at five of our six sites of Al there, where spin resonance finds it on one."]}, "run_times": ["a batch of r²SCAN relaxations in our DFT code, 103 runs (110 atoms): 12 to 1,015 s each on 16 vCPUs (AMD EPYC, Intel Xeon).", "a batch of r²SCAN single points in our DFT code, 6 runs (110 atoms): 8 to 16 s each on 16 vCPUs (AMD EPYC).", "a batch of HSE06 relaxations in our DFT code, 37 runs (110 atoms): 59 to 4,445 s each on 16 vCPUs (AMD EPYC).", "a batch of HSE06 single points in our DFT code, 12 runs (110 atoms): 26 to 1,316 s each on 16 vCPUs (AMD EPYC)."]}